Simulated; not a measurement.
{"formula": "Cs2Sr(TeO3)2", "space_group": "R-3m", "property": "effective masses", "method": {"name": "r²SCAN without spin–orbit coupling or phonons, as the bare bands' conductivity masses, averaged over each edge's carriers at 300 K", "program": "The DFT code and BoltzTraP2 26.3.1", "known_error": "We have no test on bands as narrow as its holes', whose masses depend strongly on the functional, and whose real carriers often hop as small polarons, while in our tests the electrons' masses of 12 semiconductors were 8% off HSE06's."}, "notes": ["A carrier's mass is the harmonic mean over directions.", "The distance to the next band is the least at one k-point, among the states within 0.1 eV of the edge.", "Coordinates of k are in the reciprocal axes of the conventional cell.", "The remaining notes are on the crystal's structure and ground state.", "The gap in r²SCAN is typically 20 to 30% too narrow, by our tests."], "structure": {"cell": {"a": 6.303, "c": 21.24}, "sites": [["Cs", "6c", 0, 0, 0.192], ["Sr", "3a", 0, 0, 0], ["Te", "6c", 0, 0, 0.3724], ["O", "18h", 0.1545, 0.8455, 0.5903]], "relaxed_in": "r²SCAN", "starting_structure": "a calculated one, made by putting other elements into a structure from the Materials Project or the Crystallography Open Database and relaxing it with the learned potential PET-OMat"}, "values": {"electron_mass_mₑ": 1.9, "electron_masses_by_direction_mₑ": {"in the ab plane": 1.4, "along c": 6.2}, "electron_density_of_states_mass_mₑ": 6.4, "effective_density_of_conduction_states_at_300_K_per_cm3": 4.1e+20, "conduction_bottom_at": "near k = (0.29, 0.29, 0)", "distance_to_the_next_conduction_band_eV": 0.31, "hole_mass_mₑ": 4.5, "hole_masses_by_direction_mₑ": {"in the ab plane": 17, "along c": 1.8}, "hole_density_of_states_mass_mₑ": 8.5, "effective_density_of_valence_states_at_300_K_per_cm3": 6.3e+20, "valence_top_at": "zone-boundary point k = (0, 0, 1.5)", "distance_to_the_next_valence_band_eV": 0.06}, "ground_state": {"method": "r²SCAN", "program": "dft", "energy_above_hull_meV_per_atom": 8, "magnetic_order": "none"}, "run_times": {"this_property": ["r²SCAN single point with band energies, 2 runs (11 atoms, 50 k-points): 5 s (bands at 1 k-point) and 21 s (bands at 32 k-points) on 4 vCPUs.", "r²SCAN single point with band energies, 4 runs (11 atoms, 50 k-points): from 6 s (bands at 215 k-points) to 19 s (bands at 320 k-points) on 16 vCPUs, summing to 51 s.", "BoltzTraP2, band interpolation and Boltzmann transport (11 atoms, 4 bands, 466 irreducible k-points): 5 s on 4 vCPUs (AMD EPYC).", "Together these used 16 vCPU-minutes."]}}